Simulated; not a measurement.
{"formula": "K4Tl3Cl8", "space_group": "C2/m", "property": "relaxed structure and formation energy", "method": {"name": "r²SCAN+rVV10", "program": "our DFT code"}, "notes": ["A learned potential took the relaxation's first steps, and DFT finished it. No distortion of lower symmetry was looked for, except any that an order of spins or orbitals brings, so the crystal may be unstable against one.", "The values with spin–orbit coupling rest on a further run, with no atom moved. All the others leave it out. In our tests on six compounds, our DFT code and VASP differed by 0.01 eV per atom on average in the coupling's effect on the formation energy.", "The hull is built from a list of measured and predicted phases of these elements, in the same method. Most of those were relaxed by a learned potential and then loosely by DFT, which in a few left the potential's cell as it was.", "Without spin–orbit coupling, which lowers free atoms of Tl, Pb, Bi and Po, the cohesive energy is too high.", "The states at the Fermi level are averaged over about 0.1 eV.", "A label such as K1 counts that element's sites, in the structure's order.", "The formation energy is relative to bcc K, hcp Tl and Cl₂ molecules.", "Our list of phases has no other structure of this formula, so none was compared."], "values": {"formation_energy_eV_per_atom": -1.682, "energy_above_hull_meV_per_atom": 87, "cohesive_energy_eV_per_atom": 3.1, "band_gap_eV": 0.0, "states_at_fermi_level_per_eV_per_atom": 0.5, "unenhanced_sommerfeld_coefficient_mJ_per_K2_per_mol_of_atoms": 1.19, "density_g_per_cm3": 3.76, "volume_Å3_per_atom": 30.99, "magnetic_order": "none", "formation_energy_with_spin_orbit_eV_per_atom": -1.649, "band_gap_with_spin_orbit_eV": 0.0, "states_at_fermi_level_with_spin_orbit_per_eV_per_atom": 0.5, "dimensions_of_bonding": 3, "is_polar": false, "nearest_neighbours_Å": {"K–Cl": 3.01, "Tl–Cl": 3.04}, "neighbours": {"K1 and K2": "6 Cl at 3.01 to 3.09 Å [KCl₆ octahedron]", "K3": "6 Cl (2 at 3.04, 2 at 3.07 and 2 at 3.11 Å) [KCl₆ octahedron]", "Tl1 and Tl2": "6 Cl at 3.04 to 3.14 Å [TlCl₆ octahedron]", "Cl1": "3 K (1 at 3.03 and 2 at 3.04 Å) and 3 Tl (1 at 3.10 and 2 at 3.11 Å)", "Cl2": "2 Tl at 3.04 Å and 3 K (1 at 3.06 and 2 at 3.11 Å)", "Cl3": "2 K at 3.06 and 3.09 Å and 3 Tl (2 at 3.07 and 1 at 3.14 Å)", "Cl4": "4 K (1 at 3.01, 1 at 3.05 and 2 at 3.07 Å) and 1 Tl at 3.04 Å"}, "lowest_mixture_of_other_formulas": [{"formula": "KCl", "space_group": "Fm-3m", "share_of_atoms": 0.333, "formation_energy_eV_per_atom": -2.288, "structure_is_from": "the Materials Project"}, {"formula": "TlCl", "space_group": "Pm-3m", "share_of_atoms": 0.333, "formation_energy_eV_per_atom": -1.214, "structure_is_from": "the Materials Project"}, {"formula": "K3TlCl6", "space_group": "P2_1/c", "share_of_atoms": 0.333, "formation_energy_eV_per_atom": -1.805, "structure_is_by_analogy": true}], "energy_above_that_mixture_meV_per_atom": 87}, "structure": {"cell": {"a": 12.171, "b": 12.267, "c": 8.667, "beta": 134.06}, "sites": [["K", "2a", 0, 0, 0], ["K", "2d", 0, 0.5, 0.5], ["K", "4e", 0.25, 0.25, 0], ["Tl", "2b", 0, 0.5, 0], ["Tl", "4f", 0.25, 0.25, 0.5], ["Cl", "4g", 0, 0.2471, 0], ["Cl", "4h", 0, 0.2507, 0.5], ["Cl", "4i", 0.2471, 0, 0.4967], ["Cl", "4i", 0.2586, 0, 0.0162]], "relaxed_in": "r²SCAN+rVV10", "before_relaxation": {"source": "a calculated one from the Alexandria database", "space_group": "C2/m", "cell": {"a": 12.438, "b": 12.614, "c": 8.876, "beta": 133.92}, "sites": [["K", "2a", 0, 0, 0], ["K", "2d", 0, 0.5, 0.5], ["K", "4e", 0.25, 0.25, 0], ["Tl", "2b", 0, 0.5, 0], ["Tl", "4f", 0.25, 0.25, 0.5], ["Cl", "4g", 0, 0.2486, 0], ["Cl", "4h", 0, 0.2542, 0.5], ["Cl", "4i", 0.2523, 0, 0.5024], ["Cl", "4i", 0.2644, 0, 0.02]]}}, "notes_on_the_results": {"notes": ["Through its 6 Cl, Tl1 shares edges with 4 Tl. Through its 6 Cl, Tl2 shares edges with 2 Tl, and corners with 6 Tl (Tl–Cl–Tl 179 to 180°). That count leaves out K.", "Weak moments appear on a coarse mesh of k-points, but the finest leaves only a net 0.20 μB in its cell of 15 atoms, which counts as a trace."], "on_the_method": {"known_error": "On compounds with a large volume per atom in our tests, it missed measured formation enthalpies by 0.06 eV per atom and volumes by 1.7% on average. Its competing phases and elements may have used any of our builds. Put on one zero, their energies agreed within 0.13 meV per atom in nine of ten, but about one magnetic run in fifty ended in another state."}}, "run_times": {"relaxation_and_ground_state": ["The learned potential PET-MAD, first guess at the structure, which DFT may not use (15 atoms): 14 s on 4 vCPUs (AMD EPYC).", "Our DFT code, r²SCAN+rVV10 single point, 3 runs (15 atoms, spin-polarised): from 8 s to 14 s (both of those: 48 k-points, light settings) on 16 vCPUs (Intel Xeon), summing to 33 s.", "Our DFT code, r²SCAN+rVV10 single point (15 atoms, 48 k-points, light settings): 25 s on 4 vCPUs (Intel Xeon).", "Our DFT code, r²SCAN+rVV10 relaxation, 3 runs (15 atoms): from 19 s (192 k-points, 6 steps) to 89 s (192 k-points, spin-polarised, 4 steps) on 16 vCPUs, summing to 2.8 min.", "Our DFT code, r²SCAN+rVV10 single point with band energies (15 atoms, 5×5×5 k-mesh, bands at 150 k-points): 14 s on 16 vCPUs (AMD EPYC).", "Our DFT code, r²SCAN+rVV10 single point with density of states (15 atoms, 48 k-points, 384-point k-mesh for the density of states): 26 s on 16 vCPUs (Intel Xeon).", "Our DFT code, r²SCAN+rVV10+SOC single point with density of states (15 atoms, 48 k-points, 384-point k-mesh for the density of states): 47 s on 16 vCPUs (Intel Xeon).", "Together these used 79 vCPU-minutes."]}}